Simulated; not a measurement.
{"formula": "Sr3Mg3In8", "space_group": "Immm", "property": "orbital make-up of the electronic states", "method": {"name": "r²SCAN, with Löwdin's projections of the states", "program": "our DFT code", "known_error": "In our tests on 61 crystals, our DFT code and VASP agreed within 0.05 eV on a centre and 1 point on a share nine times in ten, but another choice of orbitals often changes a share by 10 to 60% of itself, and typically moves a centre by 0.1 eV, or by 0.3 for an early metal's d and 0.7 for a metal's p."}, "notes": ["Our DFT code projects the states on free atoms' orbitals, made orthogonal by Löwdin's method, and our own script averages over energy, so counts and shares are approximate.", "A shell's centre is the mean energy of the middle 80% of its filled states, over all its element's atoms, and its marks are the means around their 10% and 90% points. Its count includes its share of the bonds, so a formally empty shell has one too.", "Energies are from the Fermi level, and states are counted down to −17 eV. A shell may have gaps between its marks, so its centre is a mean and needn't be a level. Weight in a distant band can pull a mark far out, and the centre too.", "Densities of states are of both spins, and are converged to about 5%, except beside narrow peaks and in dips. Those at the Fermi level are averaged over about 0.1 eV, so beside a steep edge they take in its tail.", "The rest of the states lies in shells that aren't named, such as most elements' outer s, or in no orbital, as between the atoms. Most metals' empty p shells aren't projected on, so their neighbours' counts and shares take in part of that weight.", "The empty d shell of Sr is projected on for the shares, and not for the counts.", "The d shell of Sr is wide enough to take in part of the neighbours' states, so its weight at the Fermi level can be too high.", "These states are calculated without spin–orbit coupling, which would split In 5p."], "structure": {"cell": {"a": 4.864, "b": 10.903, "c": 14.477}, "sites": [["Sr", "2a", 0, 0, 0], ["Sr", "4i", 0, 0, 0.2967], ["Mg", "2d", 0.5, 0, 0.5], ["Mg", "4h", 0, 0.1882, 0.5], ["In", "8l", 0, 0.2864, 0.1401], ["In", "8l", 0, 0.3657, 0.3429]], "relaxed_in": "r²SCAN", "starting_structure": "a calculated one from the Alexandria database"}, "values": {"filled_shells": {"In 5s": {"electrons_per_atom": 1.3, "centre_eV": -5.73, "lower_mark_eV": -8.2, "upper_mark_eV": -2.1}, "In 5p": {"electrons_per_atom": 2.6, "centre_eV": -2.56, "lower_mark_eV": -6.3, "upper_mark_eV": -0.6}}, "states_at_the_fermi_level_per_eV_per_atom": 0.32, "mean_states_per_eV_per_atom_in_ranges_from_the_fermi_level": {"−1.5 to 0 eV": 0.44, "−0.3 to 0 eV": 0.31, "0 to 0.3 eV": 0.32, "0 to 1.5 eV": 0.41}, "shares_at_the_fermi_level_percent": {"In 5p": 53, "Sr 4d": 24, "In 5s": 10, "the rest": 13}, "states_at_the_fermi_level_per_eV_per_atom_of_its_element": {"Sr 4d": 0.35, "In 5s": 0.058, "In 5p": 0.29}}, "ground_state": {"method": "r²SCAN", "program": "our DFT code", "energy_above_hull_meV_per_atom": 13, "magnetic_order": "none"}, "notes_on_the_results": {"notes": ["Within 1.5 eV of the Fermi level the density of states, per eV and atom and averaged over about 0.1 eV, is highest (0.61) at −1.45 eV. It stays above half of that from −2.68 to −0.33 eV, which reaches beyond those 1.5 eV. Within 1.5 eV of the Fermi level it is lowest (0.30) at −0.25 eV."]}, "run_times": {"this_property": ["Our DFT code, r²SCAN single point with density of states, 2 runs (14 atoms, 8×8×8 k-mesh, 15×15×15 k-mesh for the density of states): 2.0 to 2.1 min each on 16 vCPUs (AMD EPYC).", "Of these, the runs added for the analysis of the shells (methods run: r²SCAN) used 33 vCPU-minutes.", "Of these, the runs added for the analysis of the Fermi level (methods run: r²SCAN) used 33 vCPU-minutes.", "A calculation may also rest on runs that weren't added for it."]}}